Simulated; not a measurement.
{"formula": "ScAu2Al", "space_group": "P6_3/mmc", "property": "optical response and colour of a metal", "method": {"name": "r²SCAN", "program": "dft", "known_error": "In our tests on 21 metals, its reflectance near 633 nm missed the measured one by 4 percentage points in the median, but by 19 to 28 in copper, TiN and AuAl₂, and in an earlier test by 38 in VN."}, "notes": ["The spectrum is that of independent particles, without local fields or spin–orbit coupling. The free electrons' damping isn't calculated, but taken as 0.1 eV. The transitions between bands are smeared by 0.1 eV, and their lifetimes, which would smooth peaks and dips, are left out.", "A reflectance is a flat surface's at normal incidence, and the colour is that of its mirror reflection in daylight. They and ε are means over polarisations. The film is free-standing and has that mean ε, and the sunlight is AM1.5G. The sphere is far smaller than the wavelength, and a value for a range is a mean over photon energy. The dip is the lowest clear local minimum from 390 to 750 nm, and its place is only rough.", "r²SCAN puts the filled d bands of Au too high, so any transitions from them begin too low, in a true metal by some tenths of an eV.", "The lowest plasmon is taken as the first energy at which ε₁ rises through zero with an ε₂ under 2, or under 5 if that zero is sharp. The strongest peak of energy loss can lie far higher. Over 8 eV ε₁ often grazes zero, so the plasmon can be many eV wide, and another zero could have counted. Its energy hasn't been tested against measurement."], "structure": {"cell": {"a": 4.421, "c": 8.645}, "sites": [["Sc", "2c", "1/3", "2/3", 0.25], ["Au", "4f", "1/3", "2/3", 0.5862], ["Al", "2a", 0, 0, 0]], "relaxed_in": "r²SCAN", "starting_structure": "a calculated one from the Open Quantum Materials Database"}, "values": {"unscreened_plasma_energy_of_free_electrons_eV": 4.05, "least_unscreened_plasma_energy_over_polarisations_eV": 3.25, "polarisation_of_plasmon_and_onset": "across c", "lowest_plasmon_eV": 12.1, "interband_onset_eV": null, "reflectance_percent": {"450 nm": 47, "550 nm": 43, "633 nm": 42, "650 nm": 43}, "permittivity_at_633_nm": {"ε1": 2.5, "ε2": 13}, "dip_in_reflectance": {"wavelength_nm": 620, "reflectance_percent": 42}, "interband_ε2": {"0.5 eV": 7.8, "0.75 eV": 18, "1 eV": 47, "1.25 eV": 30, "1.5 eV": 20, "2 eV": 13, "3 eV": 14, "5 eV": 9.4}, "colour_CIELAB": {"L*": 72, "a*": 2, "b*": -4, "C*": 5}, "sunlight_absorbed_by_an_opaque_piece_percent": 46, "daylight_through_a_10_nm_film_percent": 32, "width_of_hyperbolic_range_eV": 0.0, "absorption_of_a_small_sphere_in_water_um2_per_um3": {"400 to 700 nm": 15, "700 to 1350 nm": 6.3}, "mean_interband_ε2_from_800_to_2500_nm": 26}, "ground_state": {"method": "r²SCAN", "program": "dft", "energy_above_hull_meV_per_atom": 9, "magnetic_order": "none"}, "notes_on_the_results": {"notes": ["The free electrons' plasma energy is 4.05 eV (4.4 across c and 3.2 along c). The plasmon is given for light polarised across c, where the crystal conducts best. That polarisation's ε₁ first rises through zero at 0.67 eV, but with an ε₂ of 16 that is too damped to count as a plasmon. The lowest zero that is sharp, or has little loss, is the plasmon at 12.10 eV.", "Up to 8 eV, the mean ε₂ of the transitions between bands has local peaks of 47 at 1.0 eV and 16 at 2.7 eV. For light polarised across c, the ε₂ of the transitions between bands is already over 1 at 0.3 eV, the lowest energy that is looked at, so no onset is given. A clear window, in which it stays under 1 just above the plasmon, is looked for only where the plasmon lies under 5 eV.", "At 633 nm, by axis, ε is 2.2 + 10i across c and 3.0 + 18i along c. Depending on the polarisation, it reflects 39% across c and 49% along c, a contrast of 11 points by the unrounded values.", "The absorption of a small sphere of it in water has no strong, clear peak between 0.5 and 5 eV, but rises to 49 μm² per μm³ by 5 eV. The sphere's plasmon needs ε₁ near −3.5 and a small ε₂.", "From 2.70 eV to 3.71 eV, ε₁ is negative for one polarisation and positive for another, and that is the widest of several such stretches. But to count as hyperbolic it has to be larger in size than ε₂ in both, and no such range is 0.05 eV wide. Within that stretch it comes nearest at 3.34 eV, where ε is 3.6 + 10i across c and −2.9 + 8.8i along c."]}, "run_times": {"this_property": ["r²SCAN single point with independent-particle optics (8 atoms, 500 k-points, 108 bands, k·p interpolation between the k-points): 54 s on 4 vCPUs (AMD EPYC)."]}}